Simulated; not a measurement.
{"formula": "Sc2CrAlC", "space_group": "P4/mmm", "property": "Bader charges", "method": {"name": "r²SCAN, with Bader's analysis of the density", "program": "our DFT code", "known_error": "In our tests on over 100 crystals, our DFT code's and VASP's mean charges of an element differed by 0.01 e in the median, and by about 0.3 e at most, in perchlorates, where our DFT code's match a calculation with all the electrons."}, "notes": ["A Bader charge is not an oxidation state: in a salt it's usually smaller, and in an alloy it also counts how the atoms share the space.", "Our own script averages the atoms' charges, and gives any maximum of the density on a bond between two like atoms of a non-metal or metalloid to those atoms.", "Electrons between the atoms, as in an electride, count as an atom's unless the density has a maximum there.", "The remaining notes are on the crystal's structure and ground state.", "r²SCAN puts the magnetic metals Cr, Fe and Co too low in energy beside many of their compounds, so one that has been made can seem unstable, most of all where that element is among its competing phases.", "r²SCAN can give a metal moments that are too large, or that the real one lacks, and can choose the wrong order."], "structure": {"cell": {"a": 4.504, "c": 3.975}, "sites": [["Sc", "2e", 0, 0.5, 0.5], ["Cr", "1a", 0, 0, 0], ["Al", "1c", 0.5, 0.5, 0], ["C", "1b", 0, 0, 0.5]], "relaxed_in": "r²SCAN", "starting_structure": "a calculated one from the Alexandria database"}, "values": {"mean_charges_e": {"Sc": 1.54, "Cr": 0.41, "Al": -1.37, "C": -2.12}, "mean_basin_volumes_Å3": {"Sc": 11.1, "Cr": 15.6, "Al": 28.2, "C": 14.6}}, "ground_state": {"method": "r²SCAN", "program": "our DFT code", "energy_above_hull_meV_per_atom": 72, "magnetic_order": "antiferromagnetic"}, "run_times": {"this_property": ["Our DFT code, r²SCAN single point with Bader charges (10 atoms, 8×8×8 k-mesh, spin-polarised): 69 s on 4 vCPUs (Intel Xeon)."]}}